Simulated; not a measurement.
{"formula": "NaMg(SO4)F", "space_group": "C2/c", "property": "infrared spectrum", "method": {"name": "r²SCAN, from the harmonic vibrations at Γ and the Born charges", "program": "dft", "known_error": "In our tests of r²SCAN on 200 measured infrared and Raman lines of 41 crystals, half of the frequencies were within 1.6% and nine in ten within 7%, soft ones worst, but no intensity was compared with a measurement."}, "notes": ["By symmetry, the optical modes are 9Ag + 12Bg, seen in Raman spectra alone; and 11Au + 13Bu, seen in infrared spectra alone.", "Only a few kinds of bond are examined in naming a mode's motion, so it may also stretch others.", "The lines are at their harmonic, transverse frequencies. Stability away from Γ wasn't calculated. Intensities are areas, averaged over directions and for a mole of the formula as it's written. A relative one has the largest as 100, and is null where symmetry forbids the line. Brackets give the direction of the field that is absorbed. Only the main shares of the kinetic energy are given.", "The remaining notes are on the crystal's structure and ground state.", "The gap in r²SCAN is typically 20 to 30% too narrow, by our tests."], "caution": "Some of these results are doubtful; see the notes after them.", "values": {"infrared_active_lines": 24, "strongest_line_cm-1": 1116, "its_intensity_km_per_mol": 793, "total_intensity_km_per_mol": 3734, "highest_polar_longitudinal_frequency_cm-1": 1213, "lines": [{"frequency_cm-1": 59, "symmetry": "Bg", "relative_intensity": null, "raman_active": true, "kinetic_energy": "Na 77%, O 16%"}, {"frequency_cm-1": 61, "symmetry": "Bu (⊥ b)", "relative_intensity": 9, "raman_active": false, "kinetic_energy": "Na 84%"}, {"frequency_cm-1": 105, "symmetry": "Bg", "relative_intensity": null, "raman_active": true, "kinetic_energy": "O 35%, F 28%, Na 21%"}, {"frequency_cm-1": 133, "symmetry": "Ag", "relative_intensity": null, "raman_active": true, "kinetic_energy": "O 63%, S 22%", "motion": "shifts SO₄ groups"}, {"frequency_cm-1": 137, "symmetry": "Bu (⊥ b)", "relative_intensity": 6, "raman_active": false, "kinetic_energy": "Na 50%, O 34%"}, {"frequency_cm-1": 138, "symmetry": "Au (∥ b)", "relative_intensity": 0, "raman_active": false, "kinetic_energy": "O 77%", "motion": "turns SO₄ groups"}, {"frequency_cm-1": 138, "symmetry": "Bg", "relative_intensity": null, "raman_active": true, "kinetic_energy": "O 88%", "motion": "turns SO₄ groups"}, {"frequency_cm-1": 159, "symmetry": "Bg", "relative_intensity": null, "raman_active": true, "kinetic_energy": "Na 87%"}, {"frequency_cm-1": 174, "symmetry": "Bu (⊥ b)", "relative_intensity": 7, "raman_active": false, "kinetic_energy": "O 52%, Na 23%, F 21%"}, {"frequency_cm-1": 202, "symmetry": "Bu (⊥ b)", "relative_intensity": 4, "raman_active": false, "kinetic_energy": "O 33%, F 31%, Mg 22%"}, {"frequency_cm-1": 219, "symmetry": "Bg", "relative_intensity": null, "raman_active": true, "kinetic_energy": "O 47%, F 24%, S 21%", "motion": "shifts SO₄ groups"}, {"frequency_cm-1": 226, "symmetry": "Bu (⊥ b)", "relative_intensity": 3, "raman_active": false, "kinetic_energy": "F 49%, O 23%"}, {"frequency_cm-1": 227, "symmetry": "Bg", "relative_intensity": null, "raman_active": true, "kinetic_energy": "F 41%, O 37%, S 20%"}, {"frequency_cm-1": 234, "symmetry": "Bg", "relative_intensity": null, "raman_active": true, "kinetic_energy": "O 96%", "motion": "turns SO₄ groups"}, {"frequency_cm-1": 235, "symmetry": "Ag", "relative_intensity": null, "raman_active": true, "kinetic_energy": "O 75%, Na 16%", "motion": "turns SO₄ groups"}, {"frequency_cm-1": 237, "symmetry": "Au (∥ b)", "relative_intensity": 0, "raman_active": false, "kinetic_energy": "Na 35%, O 29%, F 21%"}, {"frequency_cm-1": 246, "symmetry": "Bu (⊥ b)", "relative_intensity": 4, "raman_active": false, "kinetic_energy": "Mg 45%, O 43%"}, {"frequency_cm-1": 248, "symmetry": "Ag", "relative_intensity": null, "raman_active": true, "kinetic_energy": "Na 44%, O 29%, F 18%"}, {"frequency_cm-1": 269, "symmetry": "Au (∥ b)", "relative_intensity": 24, "raman_active": false, "kinetic_energy": "Mg 80%, O 18%"}, {"frequency_cm-1": 276, "symmetry": "Bu (⊥ b)", "relative_intensity": 17, "raman_active": false, "kinetic_energy": "Mg 65%, O 31%"}, {"frequency_cm-1": 293, "symmetry": "Bu (⊥ b)", "relative_intensity": 29, "raman_active": false, "kinetic_energy": "Mg 61%, O 36%"}, {"frequency_cm-1": 311, "symmetry": "Au (∥ b)", "relative_intensity": 19, "raman_active": false, "kinetic_energy": "Mg 87%"}, {"frequency_cm-1": 338, "symmetry": "Au (∥ b)", "relative_intensity": 12, "raman_active": false, "kinetic_energy": "Na 47%, F 41%"}, {"frequency_cm-1": 358, "symmetry": "Ag", "relative_intensity": null, "raman_active": true, "kinetic_energy": "F 67%, Na 27%"}, {"frequency_cm-1": 442, "symmetry": "Ag", "relative_intensity": null, "raman_active": true, "kinetic_energy": "O 98%", "motion": "bends SO₄ groups"}, {"frequency_cm-1": 453, "symmetry": "Au (∥ b)", "relative_intensity": 2, "raman_active": false, "kinetic_energy": "O 93%", "motion": "bends SO₄ groups"}, {"frequency_cm-1": 481, "symmetry": "Ag", "relative_intensity": null, "raman_active": true, "kinetic_energy": "O 96%", "motion": "bends SO₄ groups"}, {"frequency_cm-1": 494, "symmetry": "Au (∥ b)", "relative_intensity": 0, "raman_active": false, "kinetic_energy": "O 95%", "motion": "bends SO₄ groups"}, {"frequency_cm-1": 503, "symmetry": "Bg", "relative_intensity": null, "raman_active": true, "kinetic_energy": "F 97%", "motion": "stretches Mg–F"}, {"frequency_cm-1": 548, "symmetry": "Au (∥ b)", "relative_intensity": 3, "raman_active": false, "kinetic_energy": "Mg 78%", "motion": "stretches Mg–F"}, {"frequency_cm-1": 599, "symmetry": "Bu (⊥ b)", "relative_intensity": 11, "raman_active": false, "kinetic_energy": "O 73%, S 25%", "motion": "bends SO₄ groups"}, {"frequency_cm-1": 623, "symmetry": "Bg", "relative_intensity": null, "raman_active": true, "kinetic_energy": "O 81%, S 18%", "motion": "bends SO₄ groups"}, {"frequency_cm-1": 626, "symmetry": "Au (∥ b)", "relative_intensity": 5, "raman_active": false, "kinetic_energy": "O 75%, S 22%", "motion": "bends SO₄ groups"}, {"frequency_cm-1": 629, "symmetry": "Ag", "relative_intensity": null, "raman_active": true, "kinetic_energy": "O 78%, S 22%", "motion": "bends SO₄ groups"}, {"frequency_cm-1": 630, "symmetry": "Bu (⊥ b)", "relative_intensity": 23, "raman_active": false, "kinetic_energy": "O 39%, F 26%, Mg 23%", "motion": "stretches Mg–F"}, {"frequency_cm-1": 630, "symmetry": "Bg", "relative_intensity": null, "raman_active": true, "kinetic_energy": "O 77%, S 22%", "motion": "bends SO₄ groups"}, {"frequency_cm-1": 634, "symmetry": "Bu (⊥ b)", "relative_intensity": 6, "raman_active": false, "kinetic_energy": "O 39%, F 31%, Mg 22%", "motion": "stretches Mg–F"}, {"frequency_cm-1": 1001, "symmetry": "Au (∥ b)", "relative_intensity": 3, "raman_active": false, "kinetic_energy": "O 99%", "motion": "stretches S–O symmetrically"}, {"frequency_cm-1": 1003, "symmetry": "Ag", "relative_intensity": null, "raman_active": true, "kinetic_energy": "O 99%", "motion": "stretches S–O symmetrically"}, {"frequency_cm-1": 1096, "symmetry": "Bg", "relative_intensity": null, "raman_active": true, "kinetic_energy": "O 55%, S 45%", "motion": "stretches S–O antisymmetrically"}, {"frequency_cm-1": 1104, "symmetry": "Ag", "relative_intensity": null, "raman_active": true, "kinetic_energy": "O 55%, S 45%", "motion": "stretches S–O antisymmetrically"}, {"frequency_cm-1": 1106, "symmetry": "Bu (⊥ b)", "relative_intensity": 87, "raman_active": false, "kinetic_energy": "O 54%, S 46%", "motion": "stretches S–O antisymmetrically"}, {"frequency_cm-1": 1116, "symmetry": "Bu (⊥ b)", "relative_intensity": 100, "raman_active": false, "kinetic_energy": "O 58%, S 42%", "motion": "stretches S–O antisymmetrically"}, {"frequency_cm-1": 1127, "symmetry": "Au (∥ b)", "relative_intensity": 95, "raman_active": false, "kinetic_energy": "O 55%, S 45%", "motion": "stretches S–O antisymmetrically"}, {"frequency_cm-1": 1167, "symmetry": "Bg", "relative_intensity": null, "raman_active": true, "kinetic_energy": "O 55%, S 44%", "motion": "stretches S–O antisymmetrically"}]}, "structure": {"cell": {"a": 6.633, "b": 8.569, "c": 7.043, "beta": 114.13}, "sites": [["Na", "4e", 0, 0.3305, 0.25], ["Mg", "4a", 0, 0, 0], ["S", "4e", 0, 0.677, 0.25], ["O", "8f", 0.0994, 0.2238, 0.638], ["O", "8f", 0.1697, 0.4252, 0.9015], ["F", "4e", 0, 0.0791, 0.25]], "relaxed_in": "r²SCAN", "starting_structure": "a calculated one from the Materials Project"}, "ground_state": {"method": "r²SCAN", "program": "dft", "energy_above_hull_meV_per_atom": 0, "magnetic_order": "none"}, "notes_on_the_results": {"notes": ["The second strongest line, at 1127 cm⁻¹, is 95% as strong as the strongest, so a small error could make them change places.", "The Born charges, as means over directions and each element's atoms, are 1.12 for Na, 2.20 for Mg, 3.40 for S, −1.42 for O and −1.07 for F. A line's dipole needn't follow from the mean Born charges, since their principal values run from 1.76 to 2.60 for Mg and from −2.31 to −0.91 for O."]}, "run_times": {"this_property": ["r²SCAN DFPT Γ-point phonons, permittivity and Born charges with their ground state (16 atoms, 48 k-points, further k-points of its own for the field's response): 30 s on 16 vCPUs (AMD EPYC)."]}}